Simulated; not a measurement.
{"formula": "Ga3AlP4", "space_group": "I-42m", "property": "point defect", "of": {"defect": "O on P's site"}, "method": {"name": "r²SCAN supercell at one k-point, searched from several starting structures in PBEsol, corrected for its size, and set against HSE06's band edges", "program": "VASP 6.6.1, with our DFT code for the band edges and the permittivity, and pydefect 0.10.1 for the correction", "known_error": "Twenty donors' levels were 0.15 eV from measured ones on average, but the seven deeper than 0.1 eV were 0.4 off and the worst 1.4; formation energies were 0.5 eV off for Schottky and Frenkel pairs, nearly all in halides, and a like calculation of neutral oxygen vacancies was 0.8 eV off."}, "notes": ["Charges from +1 to −1 were calculated, in a supercell of 48 atoms whose images lie 10.2 Å apart. There, at one mean-value k-point, away from Γ, VASP relaxed twelve defect structures with PBEsol, and then, with r²SCAN, the best at each charge that the defect held. A relaxation stops, often at its first step in the second functional, once it is predicted to gain under 4 meV more in the first or 8 meV in the second, and that gain is counted. One that runs out of steps may have up to 50 meV left. The size correction (after Kumagai and Oba) uses a static permittivity of 10.9.", "O₂ is taken as no richer than at 1000 K and 1 bar, and all else is at 0 K.", "The remaining notes are on the crystal's structure and ground state.", "The gap in r²SCAN is typically 20 to 30% too narrow, by our tests."], "caution": "Some of these results are doubtful; see the notes after them.", "structure": {"cell": {"a": 5.459, "c": 10.918}, "sites": [["Ga", "2a", 0, 0, 0], ["Ga", "4d", 0, 0.5, 0.25], ["Al", "2b", 0, 0, 0.5], ["P", "8i", 0.2503, 0.2503, 0.375]], "relaxed_in": "r²SCAN", "starting_structure": "a calculated one from the Alexandria database"}, "values": {"host_band_gap_eV": 2.29, "stable_charges": [1, 0, -1], "transition_levels": [{"charges": "+1/0", "above_valence_band_eV": 1.38, "below_conduction_band_eV": 0.91}, {"charges": "0/-1", "above_valence_band_eV": 1.57, "below_conduction_band_eV": 0.71}], "formation_energy_with_fermi_level_at_valence_band_top_eV": {"+1": 2.05, "0": 3.42, "-1": 5.0}, "formation_energy_with_fermi_level_in_mid_gap_eV": 3.19, "growth_for_these_energies": {"favours_the_defect": "most", "chemical_potentials_from_elements_at_0_K_eV": {"O": -5.22, "P": -1.05}, "in_equilibrium_with": ["elemental Ga", "solid AlP from the Materials Project", "solid GaP from the Materials Project", "solid Al₂O₃ from the Materials Project"]}, "unpaired_electrons": {"+1": 0, "0": 1, "-1": 0}, "capture_of_a_carrier": {"charge_before": 0, "captures": "hole", "zero_phonon_line_eV": 1.38, "relaxation_energy_eV": 0.37, "mean_phonon_energy_meV": 31, "huang_rhys_factor": null, "classical_barrier_to_nonradiative_capture_eV": 0.69, "emission_peak_if_radiative_eV": 1.01, "emission_width_at_300_K_eV": 0.34}}, "ground_state": {"method": "r²SCAN", "program": "our DFT code", "energy_above_hull_meV_per_atom": 3, "magnetic_order": "none"}, "notes_on_the_results": {"notes": ["Aligned by the mean electrostatic potential, HSE06's valence-band top lies 0.27 eV below r²SCAN's, and its conduction-band bottom 0.12 eV above r²SCAN's, whose gap is 1.89 eV with the supercell's settings. Unless it is said below, a deep level stays put while those edges move, so its depth changes by that edge's shift.", "At a charge of +1, it has 1 Al at 1.86 Å and 2 Ga at 2.08 Å, where P had 3 Ga at 2.36 Å and 1 Al at 2.37 Å (of which 1 Ga is now 3.15 Å away), and lies 0.4 Å off the site. At a charge of 0, with one unpaired electron and 45% of the atoms' spin on one Ga, it has 1 Al at 1.85 Å and 2 Ga at 2.05 to 2.09 Å, where P had 3 Ga at 2.36 Å and 1 Al at 2.37 Å (of which 1 Ga is now 2.94 Å away), and lies 0.6 Å off the site. At a charge of −1, it has 1 Al at 1.78 Å and 2 Ga at 1.93 to 2.26 Å, where P had 3 Ga at 2.36 Å and 1 Al at 2.37 Å (of which 1 Ga is now 2.92 Å away), and lies 0.8 Å off the site.", "These energies put the crystal 3 meV per atom above its competing phases of other formulas, which is within the functional's error, so it is taken as level with them, which narrows the chemical potentials' range or fixes them.", "At a charge of 0 the defect can capture a hole from the valence-band top, which frees 1.38 eV. The atoms then move, by 7.1 amu^½ Å in mass-weighted distance, and give 0.37 eV to phonons, so the emission peaks at 1.01 eV. Of that relaxation, 0.05 eV is the correction for the cell's size, mostly for the ions' polarisation beyond it. The motion and its forces are only those within the cell. By the forces that set off that motion, the phonons' mean energy is 31 meV, and so the Huang–Rhys factor is 12. That makes the band 0.25 eV wide at half its height in the cold, and 0.34 eV at 300 K. The two states' parabolas cross 0.69 eV up, which is the classical barrier to capture without light. Any error in HSE06's gap passes into these energies. Stiff modes rule the phonons' mean energy, and far softer ones the atoms' motion, so that Huang–Rhys factor can't be trusted. In our tests in GaN, this method's emission peaks were 0.15 to 0.9 eV too low.", "The charge 0 is stable by only 0.10 eV, which is within this method's error, so it may not be stable at all. Only the nearest neighbours are listed, so longer bonds may be left out."]}, "run_times": {"this_property": ["Our DFT code, r²SCAN single point (8 atoms, 75 k-points): 3 s on 4 vCPUs (AMD EPYC 9R45).", "Our DFT code, HSE06 single point with band energies (8 atoms, 75 k-points, bands at 3 k-points): 34 s on 16 vCPUs (AMD EPYC).", "Our DFT code, r²SCAN single point with band energies (8 atoms, 147 k-points, bands at 4 k-points): 13 s on 4 vCPUs (Intel Xeon Platinum 8259CL).", "Our DFT code, r²SCAN DFPT Γ-point phonons, permittivity and Born charges with their ground state (8 atoms, 5×5×5 k-mesh, further k-points of its own for the field's response): 97 s on 4 vCPUs (Intel Xeon Platinum 8259CL).", "pydefect, finite-size charge corrections, 12 runs: 2 s each on 4 vCPUs (AMD EPYC), summing to 24 s.", "Its runs, timed or not, include those on the perfect crystal, and any on an element, but not those behind its hull of competing phases."]}}